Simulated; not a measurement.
{"material": "amorphous Si₀.₈In₀.₂O₁.₉ on In₂AsP", "family": "amorphous insulators on silicon, germanium and other cubic channels", "design": {"channel": "In2AsP", "host": "Si", "guest": "In", "share": 0.2, "nitrogen": 0}, "what": "one periodic stack of amorphous Si₀.₈In₀.₂O₁.₉ and In₂AsP(001), with two interfaces", "formula": "In60As20O126P20Si48", "method": "A stack is periodic, with two abrupt interfaces on In₂AsP(001), and has no native oxide, interlayer, hydrogen or fixed charge. Both of the channel's faces end in In. The insulator has just enough extra anions to take the electrons of the faces' cut bonds. The channel is an unstrained, ordered cell of eight atoms, and not a random alloy. The insulator was melted and quenched between the faces by the learned potential PET-MAD, with every mass set to 25 u, under restraints that keep the channel whole, its back bonds free of anions, the anions apart and the film unpolarised. Then r²SCAN relaxed it for up to about eight steps at one k-point, with the channel's inner planes held, and lined up the two sides by the potentials at their atoms. The insulator's edges are medians over 6 cells of the glass alone, which PET-MAD quenched and r²SCAN relaxed. They are from PBE0 with 1/ε∞ of exact exchange, in one snapshot of PET-MAD's zero-point and 300 K vibrations. The channel's edges are HSE06's at r²SCAN's lattice, with the valence edge raised as spin–orbit coupling raises r²SCAN's. The code is our DFT code, but for the channel's lattice and spin–orbit shift and the glass's ε∞, which are VASP's.", "check_against_measurements": {"summary": "This method failed its check, against internal photoemission from one group on 12 channels and photoemission from seven groups on silicon. Between channels, a change in the insulator's conduction edge over the channel's valence edge was 0.68 eV off (root mean square), where 0.5 was allowed and predicting no change gives 0.70. A change of insulator was 0.69 eV off for electrons, against 0.64, and 0.87 for holes, against 0.92. Without silica, both were about twice as far off as predicting no change. Against internal photoemission, the conduction edges of insulators other than silica lay 0.5 eV too low on silicon, on average, and 0.5 eV too high on germanium. Barriers for holes were 0.7 eV too high on average, and Al₂O₃'s and HfO₂'s on silicon 0.9 to 2.3 eV too high. Nine of the alloy channels weren't compared, SiGe among them. The channel's gap, which the barrier for electrons subtracts, is unchecked, as are the density, the permittivity and the bonds.", "properties": {}}, "caveats": ["The potential feels no long-range field, and it sets where the ions near the interface end up, and so the interface's dipole. Melting eight pairs again in r²SCAN moved their mean barriers by up to 0.7 eV, and the standard errors leave that out.", "A stack has a gap if r²SCAN gives it over 0.3 eV at its one k-point. The others are averaged in, and the mean is unsound if they are the majority.", "By our own rule, a cell is partly crystallised if its cations' strongest Bragg peak is over half a perfect crystal's. Glassy ones have 0.15 to 0.4 of it, and some lie between.", "The hybrid's gaps of these glasses can miss those of real films by about 2 eV either way. Silica's is 9.9 eV against a measured 8.9 (Afanas'ev and Stesmans, 2000)."], "this_stack": {"electron_barrier_ev": 1.754, "hole_barrier_ev": 4.595, "r2scan_gap_at_one_k_point_ev": 0.089}, "mean_of_all_stacks": {"electron_barrier_ev": 2.47, "hole_barrier_ev": 3.878, "percent_with_a_gap": 60.0}, "partly_crystallised": false, "strongest_bragg_peak_of_the_cations": 0.164, "mean_atom_of_the_channel_faces": {"bonds_to_insulator_anions": 2.375, "bonds_to_insulator_cations": 0.0, "bonds_along_the_face": 0.0, "share_with_under_four_bonds": 0.0}, "largest_force_left_ev_angstrom": 0.33, "quench_ps": 13.8, "structure_from_learned_potential": {"lattice_angstrom": [[12.012, 0.0, 0.0], [0.0, 12.012, 0.0], [0.0, 0.0, 35.944]], "sites_fractional": [["In", 0.0138, 0.0279, 0.4123], ["In", 0.2376, 0.2544, 0.4131], ["In", 0.009, 0.5282, 0.4167], ["In", 0.2473, 0.7517, 0.401], ["In", 0.4729, 0.9849, 0.4065], ["In", 0.7629, 0.2598, 0.4168], ["In", 0.5061, 0.5223, 0.4316], ["In", 0.6954, 0.7296, 0.4304], ["P", 0.1207, 0.3889, 0.3752], ["As", 0.3694, 0.1375, 0.3702], ["P", 0.112, 0.8802, 0.3716], ["As", 0.3894, 0.6147, 0.3735], ["P", 0.6203, 0.3811, 0.382], ["As", 0.8731, 0.1306, 0.3709], ["P", 0.6253, 0.8687, 0.3776], ["As", 0.8586, 0.6403, 0.38], ["In", 0.0082, 0.2565, 0.3331], ["In", 0.243, 0.0017, 0.3325], ["In", 0.9926, 0.7438, 0.334], ["In", 0.2491, 0.5006, 0.3335], ["In", 0.5137, 0.2596, 0.3349], ["In", 0.7437, 0.9956, 0.3343], ["In", 0.5074, 0.7497, 0.3334], ["In", 0.7462, 0.5001, 0.3376], ["P", 0.125, 0.125, 0.2924], ["As", 0.375, 0.375, 0.2924], ["P", 0.125, 0.625, 0.2924], ["As", 0.375, 0.875, 0.2924], ["P", 0.625, 0.125, 0.2924], ["As", 0.875, 0.375, 0.2924], ["P", 0.625, 0.625, 0.2924], ["As", 0.875, 0.875, 0.2924], ["In", 0.004, 0.0, 0.2506], ["In", 0.246, 0.25, 0.2506], ["In", 0.004, 0.5, 0.2506], ["In", 0.246, 0.75, 0.2506], ["In", 0.504, 0.0, 0.2506], ["In", 0.746, 0.25, 0.2506], ["In", 0.504, 0.5, 0.2506], ["In", 0.746, 0.75, 0.2506], ["P", 0.125, 0.375, 0.2089], ["As", 0.375, 0.125, 0.2089], ["P", 0.125, 0.875, 0.2089], ["As", 0.375, 0.625, 0.2089], ["P", 0.625, 0.375, 0.2089], ["As", 0.875, 0.125, 0.2089], ["P", 0.625, 0.875, 0.2089], ["As", 0.875, 0.625, 0.2089], ["In", 0.004, 0.25, 0.1671], ["In", 0.246, 0.0, 0.1671], ["In", 0.004, 0.75, 0.1671], ["In", 0.246, 0.5, 0.1671], ["In", 0.504, 0.25, 0.1671], ["In", 0.746, 0.0, 0.1671], ["In", 0.504, 0.75, 0.1671], ["In", 0.746, 0.5, 0.1671], ["P", 0.125, 0.125, 0.1253], ["As", 0.375, 0.375, 0.1253], ["P", 0.125, 0.625, 0.1253], ["As", 0.375, 0.875, 0.1253], ["P", 0.625, 0.125, 0.1253], ["As", 0.875, 0.375, 0.1253], ["P", 0.625, 0.625, 0.1253], ["As", 0.875, 0.875, 0.1253], ["In", 0.0175, 0.9871, 0.0861], ["In", 0.2387, 0.2583, 0.0825], ["In", 0.0047, 0.4986, 0.0834], ["In", 0.2598, 0.7384, 0.0812], ["In", 0.5099, 0.9946, 0.0841], ["In", 0.7453, 0.2503, 0.0822], ["In", 0.5068, 0.4997, 0.0824], ["In", 0.7598, 0.7347, 0.0824], ["P", 0.1214, 0.3846, 0.0389], ["As", 0.3795, 0.1288, 0.0475], ["P", 0.1309, 0.8642, 0.0416], ["As", 0.3884, 0.6191, 0.0363], ["P", 0.6419, 0.3915, 0.0414], ["As", 0.8933, 0.121, 0.0496], ["P", 0.6327, 0.8631, 0.0443], ["As", 0.8827, 0.6101, 0.0369], ["In", 0.9955, 0.2468, 0.0004], ["In", 0.2333, 0.0166, 0.0089], ["In", 0.0327, 0.7253, 0.996], ["In", 0.2471, 0.5023, 0.9911], ["In", 0.5192, 0.2513, 0.0097], ["In", 0.7829, 0.9736, 0.0137], ["In", 0.5298, 0.7539, 0.9939], ["In", 0.7381, 0.5227, 0.9831], ["O", 0.5736, 0.4936, 0.9669], ["Si", 0.0935, 0.1164, 0.8154], ["Si", 0.7937, 0.1138, 0.6991], ["O", 0.7859, 0.9616, 0.4975], ["O", 0.5261, 0.5096, 0.895], ["O", 0.1132, 0.0393, 0.6551], ["O", 0.4617, 0.6132, 0.6264], ["Si", 0.4494, 0.025, 0.4935], ["O", 0.396, 0.4666, 0.6769], ["Si", 0.4834, 0.407, 0.5331], ["Si", 0.9335, 0.3208, 0.6142], ["O", 0.4348, 0.2333, 0.9568], ["O", 0.1732, 0.5219, 0.7465], ["O", 0.8458, 0.2527, 0.97], ["O", 0.1792, 0.3875, 0.6473], ["Si", 0.4919, 0.5476, 0.9366], ["Si", 0.4166, 0.5975, 0.6681], ["Si", 0.565, 0.4709, 0.8541], ["O", 0.3677, 0.4258, 0.4434], ["O", 0.0256, 0.1706, 0.7813], ["O", 0.2294, 0.2013, 0.6126], ["O", 0.81, 0.3131, 0.6273], ["O", 0.0876, 0.1631, 0.536], ["O", 0.8867, 0.0988, 0.6656], ["O", 0.7795, 0.0442, 0.9575], ["O", 0.9753, 0.3157, 0.4985], ["O", 0.5276, 0.3346, 0.6384], ["O", 0.1139, 0.9406, 0.5178], ["Si", 0.1866, 0.4868, 0.7903], ["O", 0.8604, 0.1579, 0.7348], ["O", 0.8805, 0.7005, 0.64], ["O", 0.3999, 0.8647, 0.638], ["Si", 0.0783, 0.478, 0.6486], ["Si", 0.1924, 0.0626, 0.6922], ["O", 0.5579, 0.4624, 0.499], ["Si", 0.8091, 0.8344, 0.5094], ["O", 0.2594, 0.0018, 0.5869], ["Si", 0.1997, 0.641, 0.4791], ["In", 0.5284, 0.6356, 0.7981], ["O", 0.5002, 0.0638, 0.4541], ["O", 0.1606, 0.8061, 0.6458], ["O", 0.5927, 0.1336, 0.8242], ["O", 0.6324, 0.6219, 0.7546], ["O", 0.0129, 0.113, 0.8521], ["Si", 0.6207, 0.6778, 0.7142], ["O", 0.9176, 0.3549, 0.763], ["O", 0.7582, 0.0502, 0.8856], ["Si", 0.6533, 0.9065, 0.6888], ["O", 0.3642, 0.8568, 0.4294], ["Si", 0.8231, 0.7729, 0.9541], ["O", 0.6655, 0.15, 0.0044], ["O", 0.2666, 0.3547, 0.8677], ["Si", 0.1577, 0.2536, 0.6467], ["O", 0.9888, 0.8351, 0.8375], ["O", 0.4874, 0.6843, 0.9421], ["Si", 0.7975, 0.5985, 0.8403], ["O", 0.9634, 0.8959, 0.6755], ["O", 0.3558, 0.8695, 0.9123], ["Si", 0.9046, 0.4102, 0.4762], ["In", 0.0194, 0.8888, 0.7308], ["In", 0.1658, 0.1018, 0.4867], ["O", 0.7449, 0.989, 0.7068], ["O", 0.0486, 0.5339, 0.9057], ["O", 0.4559, 0.8845, 0.4949], ["O", 0.1261, 0.0155, 0.7273], ["O", 0.6936, 0.1918, 0.6863], ["O", 0.3128, 0.0014, 0.6902], ["O", 0.7158, 0.7018, 0.9679], ["Si", 0.1129, 0.889, 0.8399], ["O", 0.8865, 0.3703, 0.433], ["O", 0.7979, 0.859, 0.9205], ["O", 0.8095, 0.7189, 0.8209], ["O", 0.3229, 0.0616, 0.5002], ["O", 0.8494, 0.5032, 0.8138], ["O", 0.4978, 0.6461, 0.699], ["O", 0.674, 0.5604, 0.4522], ["O", 0.8721, 0.1389, 0.5252], ["O", 0.4807, 0.1873, 0.8869], ["O", 0.1231, 0.6018, 0.6382], ["In", 0.2081, 0.4745, 0.9017], ["O", 0.122, 0.7129, 0.507], ["O", 0.1295, 0.9502, 0.8797], ["Si", 0.7479, 0.7151, 0.6438], ["O", 0.1332, 0.1591, 0.91], ["O", 0.5332, 0.0777, 0.5246], ["O", 0.7008, 0.5953, 0.5314], ["O", 0.5539, 0.2998, 0.5458], ["O", 0.3563, 0.5237, 0.9414], ["O", 0.9596, 0.567, 0.7532], ["O", 0.7644, 0.1512, 0.4597], ["Si", 0.9803, 0.0124, 0.6529], ["Si", 0.0615, 0.0639, 0.8919], ["O", 0.4765, 0.4913, 0.8215], ["Si", 0.4166, 0.9762, 0.6616], ["O", 0.4107, 0.0855, 0.6346], ["O", 0.1505, 0.647, 0.4363], ["O", 0.2065, 0.1847, 0.823], ["O", 0.3662, 0.3693, 0.5156], ["O", 0.9665, 0.0514, 0.4666], ["Si", 0.9031, 0.2222, 0.7723], ["In", 0.9977, 0.7977, 0.6209], ["O", 0.1414, 0.1577, 0.9924], ["O", 0.0269, 0.2408, 0.6352], ["O", 0.3206, 0.6823, 0.5752], ["O", 0.5321, 0.7033, 0.5615], ["Si", 0.2855, 0.2939, 0.8286], ["O", 0.797, 0.7585, 0.4732], ["O", 0.4104, 0.7262, 0.824], ["O", 0.9296, 0.6907, 0.942], ["Si", 0.5312, 0.1693, 0.5576], ["O", 0.9379, 0.8006, 0.7669], ["O", 0.2186, 0.5127, 0.4908], ["O", 0.704, 0.8431, 0.6519], ["In", 0.2798, 0.8267, 0.6004], ["O", 0.2946, 0.0389, 0.9553], ["O", 0.4115, 0.878, 0.9828], ["Si", 0.8263, 0.9918, 0.9172], ["O", 0.2398, 0.5913, 0.8113], ["O", 0.6193, 0.1364, 0.5889], ["O", 0.9456, 0.2939, 0.5705], ["O", 0.1964, 0.3788, 0.9518], ["O", 0.3208, 0.7045, 0.4784], ["Si", 0.9671, 0.2308, 0.5327], ["O", 0.7019, 0.6733, 0.6033], ["O", 0.8104, 0.9364, 0.8059], ["Si", 0.4192, 0.7898, 0.4655], ["In", 0.579, 0.2649, 0.755], ["In", 0.6643, 0.2326, 0.632], ["O", 0.8829, 0.8445, 0.9876], ["O", 0.5999, 0.341, 0.8534], ["O", 0.6274, 0.8116, 0.7195], ["Si", 0.9263, 0.5667, 0.9178], ["Si", 0.3952, 0.9517, 0.945], ["O", 0.9581, 0.019, 0.9173], ["O", 0.0973, 0.6905, 0.7064], ["O", 0.16, 0.1038, 0.4293], ["Si", 0.738, 0.1752, 0.9669], ["O", 0.5054, 0.0295, 0.9363], ["In", 0.2449, 0.2123, 0.9478], ["O", 0.8496, 0.5966, 0.8813], ["O", 0.2062, 0.7954, 0.8338], ["O", 0.3997, 0.1735, 0.5698], ["Si", 0.6664, 0.6947, 0.5604], ["In", 0.3091, 0.7185, 0.932], ["O", 0.7057, 0.6428, 0.6801], ["Si", 0.4397, 0.6242, 0.5817], ["In", 0.7521, 0.0757, 0.8306], ["Si", 0.2881, 0.6888, 0.838], ["O", 0.6634, 0.5661, 0.842], ["O", 0.934, 0.8153, 0.5271], ["O", 0.7834, 0.4248, 0.4967], ["O", 0.0338, 0.486, 0.6908], ["O", 0.2755, 0.6376, 0.8806], ["O", 0.9708, 0.9765, 0.6082], ["O", 0.4571, 0.5, 0.5643], ["O", 0.0626, 0.4612, 0.8066], ["O", 0.1985, 0.199, 0.6861], ["O", 0.5204, 0.7103, 0.4505], ["Si", 0.5256, 0.2265, 0.8462], ["O", 0.6445, 0.2098, 0.9359], ["O", 0.2167, 0.2926, 0.4692], ["Si", 0.4589, 0.3499, 0.675], ["O", 0.9757, 0.5226, 0.4721], ["O", 0.5392, 0.9747, 0.6805], ["O", 0.1022, 0.8148, 0.5735], ["O", 0.2605, 0.377, 0.7935], ["Si", 0.0635, 0.5665, 0.7253], ["O", 0.3, 0.6602, 0.6762], ["O", 0.1815, 0.661, 0.9693], ["Si", 0.0681, 0.8169, 0.5284], ["Si", 0.6844, 0.5158, 0.4956], ["Si", 0.8847, 0.8274, 0.8081], ["Si", 0.8438, 0.0777, 0.4854], ["Si", 0.2913, 0.4015, 0.4801], ["Si", 0.5184, 0.1629, 0.9286], ["Si", 0.1745, 0.6905, 0.668], ["In", 0.0946, 0.0218, 0.5703], ["O", 0.4136, 0.2539, 0.8226], ["O", 0.8581, 0.4851, 0.9449], ["O", 0.8177, 0.21, 0.8053], ["O", 0.7239, 0.8047, 0.5433], ["O", 0.4521, 0.2709, 0.7087], ["O", 0.9819, 0.4469, 0.6198], ["Si", 0.3275, 0.1153, 0.6011], ["O", 0.1224, 0.9844, 0.807], ["Si", 0.9441, 0.469, 0.7849]]}, "structure_after_r2scan": {"lattice_angstrom": [[12.012, 0.0, 0.0], [0.0, 12.012, 0.0], [0.0, 0.0, 35.944]], "sites_fractional": [["In", 0.0159, 0.0253, 0.4119], ["In", 0.241, 0.2582, 0.4128], ["In", 0.0078, 0.529, 0.4189], ["In", 0.2471, 0.7528, 0.4045], ["In", 0.4654, 0.9886, 0.4155], ["In", 0.7669, 0.2423, 0.4195], ["In", 0.5001, 0.4824, 0.4235], ["In", 0.6737, 0.7372, 0.4361], ["P", 0.118, 0.3904, 0.3764], ["As", 0.3716, 0.1334, 0.3724], ["P", 0.1124, 0.8757, 0.3721], ["As", 0.3893, 0.6158, 0.3763], ["P", 0.6284, 0.3655, 0.3815], ["As", 0.8754, 0.1274, 0.3703], ["P", 0.618, 0.875, 0.3821], ["As", 0.8544, 0.642, 0.3831], ["In", 0.009, 0.2571, 0.3332], ["In", 0.2437, 0.0011, 0.3332], ["In", 0.9892, 0.7391, 0.3347], ["In", 0.2485, 0.5013, 0.3342], ["In", 0.5102, 0.2533, 0.3342], ["In", 0.7406, 0.993, 0.3352], ["In", 0.5086, 0.7518, 0.3349], ["In", 0.7501, 0.5022, 0.3381], ["P", 0.125, 0.125, 0.2924], ["As", 0.375, 0.375, 0.2924], ["P", 0.125, 0.625, 0.2924], ["As", 0.375, 0.875, 0.2924], ["P", 0.625, 0.125, 0.2924], ["As", 0.875, 0.375, 0.2924], ["P", 0.625, 0.625, 0.2924], ["As", 0.875, 0.875, 0.2924], ["In", 0.004, 0.0, 0.2506], ["In", 0.246, 0.25, 0.2506], ["In", 0.004, 0.5, 0.2506], ["In", 0.246, 0.75, 0.2506], ["In", 0.504, 0.0, 0.2506], ["In", 0.746, 0.25, 0.2506], ["In", 0.504, 0.5, 0.2506], ["In", 0.746, 0.75, 0.2506], ["P", 0.125, 0.375, 0.2089], ["As", 0.375, 0.125, 0.2089], ["P", 0.125, 0.875, 0.2089], ["As", 0.375, 0.625, 0.2089], ["P", 0.625, 0.375, 0.2089], ["As", 0.875, 0.125, 0.2089], ["P", 0.625, 0.875, 0.2089], ["As", 0.875, 0.625, 0.2089], ["In", 0.004, 0.25, 0.1671], ["In", 0.246, 0.0, 0.1671], ["In", 0.004, 0.75, 0.1671], ["In", 0.246, 0.5, 0.1671], ["In", 0.504, 0.25, 0.1671], ["In", 0.746, 0.0, 0.1671], ["In", 0.504, 0.75, 0.1671], ["In", 0.746, 0.5, 0.1671], ["P", 0.125, 0.125, 0.1253], ["As", 0.375, 0.375, 0.1253], ["P", 0.125, 0.625, 0.1253], ["As", 0.375, 0.875, 0.1253], ["P", 0.625, 0.125, 0.1253], ["As", 0.875, 0.375, 0.1253], ["P", 0.625, 0.625, 0.1253], ["As", 0.875, 0.875, 0.1253], ["In", 0.0142, 0.9899, 0.0853], ["In", 0.2369, 0.2588, 0.0825], ["In", 0.0013, 0.5023, 0.0834], ["In", 0.2565, 0.7403, 0.0808], ["In", 0.5063, 0.9987, 0.0834], ["In", 0.743, 0.2513, 0.0821], ["In", 0.5023, 0.5036, 0.0818], ["In", 0.7559, 0.7382, 0.0821], ["P", 0.1114, 0.3797, 0.0391], ["As", 0.3751, 0.1318, 0.0453], ["P", 0.125, 0.8643, 0.0404], ["As", 0.3782, 0.6171, 0.0346], ["P", 0.634, 0.3896, 0.0406], ["As", 0.884, 0.1174, 0.0477], ["P", 0.6219, 0.8609, 0.0437], ["As", 0.8729, 0.608, 0.0364], ["In", 0.9862, 0.2422, 0.9987], ["In", 0.228, 0.0175, 0.0083], ["In", 0.0189, 0.7259, 0.9963], ["In", 0.2292, 0.497, 0.9912], ["In", 0.5077, 0.2566, 0.0049], ["In", 0.7713, 0.9699, 0.0124], ["In", 0.5184, 0.7494, 0.9926], ["In", 0.7184, 0.5148, 0.9848], ["O", 0.5511, 0.4834, 0.9677], ["Si", 0.0685, 0.1099, 0.8168], ["Si", 0.7872, 0.0983, 0.6967], ["O", 0.8047, 0.9444, 0.502], ["O", 0.5088, 0.4932, 0.8959], ["O", 0.0883, 0.0309, 0.6598], ["O", 0.431, 0.5875, 0.6305], ["Si", 0.4019, 0.0343, 0.5039], ["O", 0.4072, 0.479, 0.6952], ["Si", 0.468, 0.3998, 0.5353], ["Si", 0.9164, 0.3044, 0.6219], ["O", 0.4216, 0.231, 0.95], ["O", 0.1383, 0.5101, 0.746], ["O", 0.8368, 0.2409, 0.9667], ["O", 0.1638, 0.3759, 0.6572], ["Si", 0.4716, 0.538, 0.9369], ["Si", 0.3988, 0.6005, 0.6733], ["Si", 0.5368, 0.4686, 0.8533], ["O", 0.3577, 0.3988, 0.4432], ["O", 0.9989, 0.1695, 0.7838], ["O", 0.2059, 0.1893, 0.6221], ["O", 0.7963, 0.3173, 0.6398], ["O", 0.0607, 0.1625, 0.5379], ["O", 0.8512, 0.0798, 0.6573], ["O", 0.7519, 0.0368, 0.9552], ["O", 0.9501, 0.3393, 0.5156], ["O", 0.5222, 0.3309, 0.6568], ["O", 0.0877, 0.9196, 0.519], ["Si", 0.1522, 0.4777, 0.7901], ["O", 0.8819, 0.1435, 0.7247], ["O", 0.8646, 0.6904, 0.643], ["O", 0.3791, 0.8483, 0.6424], ["Si", 0.0625, 0.464, 0.65], ["Si", 0.1683, 0.0424, 0.6971], ["O", 0.544, 0.4455, 0.501], ["Si", 0.8013, 0.8159, 0.5145], ["O", 0.2434, 0.9963, 0.5925], ["Si", 0.1975, 0.6364, 0.481], ["In", 0.4903, 0.6269, 0.7963], ["O", 0.4462, 0.0728, 0.4637], ["O", 0.1396, 0.7946, 0.6485], ["O", 0.5762, 0.1463, 0.8117], ["O", 0.5912, 0.5999, 0.7524], ["O", 0.9826, 0.1082, 0.8522], ["Si", 0.6017, 0.6728, 0.7151], ["O", 0.885, 0.3448, 0.7603], ["O", 0.728, 0.0401, 0.8824], ["Si", 0.6385, 0.8929, 0.6925], ["O", 0.3476, 0.8637, 0.4355], ["Si", 0.8026, 0.7652, 0.953], ["O", 0.6518, 0.1538, 0.0022], ["O", 0.2426, 0.3475, 0.8681], ["Si", 0.1388, 0.2419, 0.6568], ["O", 0.9557, 0.8327, 0.8367], ["O", 0.4702, 0.6749, 0.9406], ["Si", 0.7671, 0.5895, 0.8386], ["O", 0.9364, 0.8859, 0.6724], ["O", 0.3393, 0.8627, 0.9115], ["Si", 0.8931, 0.4119, 0.4819], ["In", 0.9958, 0.8582, 0.7257], ["In", 0.1415, 0.1264, 0.4852], ["O", 0.7304, 0.9811, 0.7084], ["O", 0.0201, 0.523, 0.9032], ["O", 0.3987, 0.8967, 0.5068], ["O", 0.1015, 0.9866, 0.7306], ["O", 0.6828, 0.1851, 0.6968], ["O", 0.2897, 0.9816, 0.6949], ["O", 0.6963, 0.6963, 0.9693], ["Si", 0.0816, 0.8824, 0.8399], ["O", 0.885, 0.3428, 0.4433], ["O", 0.7685, 0.8504, 0.9194], ["O", 0.7826, 0.7089, 0.8188], ["O", 0.2786, 0.0788, 0.5144], ["O", 0.8125, 0.4901, 0.8115], ["O", 0.4796, 0.6817, 0.6957], ["O", 0.634, 0.5669, 0.4538], ["O", 0.8457, 0.1461, 0.5217], ["O", 0.4845, 0.1701, 0.8799], ["O", 0.1092, 0.5866, 0.6399], ["In", 0.1824, 0.4701, 0.9024], ["O", 0.113, 0.6965, 0.5097], ["O", 0.0983, 0.9431, 0.8797], ["Si", 0.7312, 0.7024, 0.646], ["O", 0.1049, 0.15, 0.9108], ["O", 0.4957, 0.0788, 0.5341], ["O", 0.6657, 0.594, 0.5335], ["O", 0.5361, 0.2982, 0.5539], ["O", 0.3358, 0.5165, 0.9407], ["O", 0.9249, 0.5575, 0.7521], ["O", 0.7496, 0.1104, 0.4558], ["Si", 0.9603, 0.0009, 0.6497], ["Si", 0.0322, 0.0572, 0.8922], ["O", 0.4387, 0.4903, 0.8241], ["Si", 0.3955, 0.9577, 0.6667], ["O", 0.3915, 0.071, 0.6417], ["O", 0.1481, 0.6451, 0.4385], ["O", 0.1811, 0.1778, 0.824], ["O", 0.3543, 0.3549, 0.517], ["O", 0.9666, 0.0599, 0.4675], ["Si", 0.889, 0.2107, 0.7638], ["In", 0.9785, 0.785, 0.6189], ["O", 0.1349, 0.1574, 0.9915], ["O", 0.0057, 0.2351, 0.6482], ["O", 0.2995, 0.6713, 0.5795], ["O", 0.5108, 0.7034, 0.5701], ["Si", 0.2581, 0.2888, 0.8287], ["O", 0.7829, 0.7387, 0.4791], ["O", 0.3731, 0.7208, 0.8199], ["O", 0.904, 0.6825, 0.9388], ["Si", 0.5063, 0.1707, 0.5663], ["O", 0.9131, 0.7875, 0.7659], ["O", 0.2215, 0.5083, 0.4915], ["O", 0.6846, 0.8299, 0.6552], ["In", 0.2614, 0.819, 0.6026], ["O", 0.2828, 0.0362, 0.9533], ["O", 0.4043, 0.8781, 0.9813], ["Si", 0.7955, 0.9824, 0.9155], ["O", 0.2012, 0.5832, 0.8111], ["O", 0.5964, 0.1366, 0.5977], ["O", 0.9103, 0.2441, 0.5821], ["O", 0.1749, 0.3722, 0.951], ["O", 0.3166, 0.7017, 0.4818], ["Si", 0.939, 0.2266, 0.5387], ["O", 0.6863, 0.661, 0.6058], ["O", 0.7792, 0.9251, 0.802], ["Si", 0.4021, 0.8054, 0.4735], ["In", 0.6147, 0.2024, 0.756], ["In", 0.6519, 0.2353, 0.638], ["O", 0.8678, 0.8396, 0.9847], ["O", 0.5785, 0.3404, 0.8466], ["O", 0.6316, 0.8009, 0.7254], ["Si", 0.8987, 0.5585, 0.9161], ["Si", 0.3821, 0.9475, 0.9431], ["O", 0.926, 0.0121, 0.9154], ["O", 0.0675, 0.6808, 0.7067], ["O", 0.1575, 0.1087, 0.4285], ["Si", 0.7239, 0.1715, 0.9646], ["O", 0.4913, 0.0249, 0.9323], ["In", 0.2288, 0.2074, 0.9446], ["O", 0.8207, 0.5837, 0.879], ["O", 0.1715, 0.7864, 0.8338], ["O", 0.3791, 0.183, 0.5819], ["Si", 0.6439, 0.6914, 0.5638], ["In", 0.293, 0.7111, 0.9313], ["O", 0.6862, 0.6291, 0.6821], ["Si", 0.4186, 0.615, 0.5855], ["In", 0.7337, 0.0638, 0.8283], ["Si", 0.2545, 0.6806, 0.8372], ["O", 0.6315, 0.564, 0.8398], ["O", 0.9195, 0.781, 0.5354], ["O", 0.767, 0.4411, 0.4962], ["O", 0.9991, 0.4788, 0.6896], ["O", 0.2512, 0.6306, 0.8797], ["O", 0.9665, 0.9662, 0.6057], ["O", 0.4397, 0.4968, 0.5651], ["O", 0.0273, 0.448, 0.8052], ["O", 0.1794, 0.1803, 0.6953], ["O", 0.5248, 0.7656, 0.4642], ["Si", 0.5037, 0.228, 0.8405], ["O", 0.6321, 0.2065, 0.9328], ["O", 0.1935, 0.2943, 0.4704], ["Si", 0.4773, 0.3679, 0.6951], ["O", 0.9698, 0.5182, 0.4738], ["O", 0.5185, 0.9548, 0.6871], ["O", 0.0948, 0.7944, 0.5763], ["O", 0.2283, 0.3694, 0.7935], ["Si", 0.0299, 0.556, 0.7245], ["O", 0.2749, 0.6444, 0.6826], ["O", 0.1633, 0.655, 0.9683], ["Si", 0.0538, 0.7954, 0.5318], ["Si", 0.6584, 0.5188, 0.4961], ["Si", 0.8571, 0.8167, 0.8058], ["Si", 0.839, 0.065, 0.4851], ["Si", 0.2817, 0.3914, 0.4812], ["Si", 0.5076, 0.1571, 0.9241], ["Si", 0.1533, 0.6786, 0.6696], ["In", 0.0907, 0.0156, 0.566], ["O", 0.3859, 0.2482, 0.821], ["O", 0.8304, 0.479, 0.9438], ["O", 0.7715, 0.1793, 0.785], ["O", 0.7082, 0.7997, 0.5478], ["O", 0.4961, 0.3067, 0.7332], ["O", 0.9779, 0.4255, 0.618], ["Si", 0.3069, 0.109, 0.6093], ["O", 0.0953, 0.9798, 0.808], ["Si", 0.9102, 0.4594, 0.7833]]}, "definitions": "The barrier for holes is the channel's valence edge less the insulator's, and that for electrons is the insulator's conduction edge less the channel's. By our own rule, the glass's valence edge passes over one filled level for every 20 anions, which in oxides usually puts it 0.2 to 0.7 eV under the highest, and with nitrogen can put it further. Its conduction edge passes over up to as many empty levels that are spread over fewer than ten atoms.", "run_times": ["r²SCAN and HSE06 on the channel's crystal in our DFT code (8 atoms): 118 s on 16 vCPUs (AMD EPYC).", "melt, quench and vibrations of the glass with PET-MAD, 6 runs (116 atoms): 4,463 to 4,695 s each on 4 vCPUs (AMD EPYC).", "r²SCAN relaxation of the glass in our DFT code, 6 runs (116 atoms): 132 to 743 s each on 16 vCPUs (AMD EPYC, Intel Xeon).", "levels of the glass in our DFT code, once with HSE06 and twice with dielectric-dependent PBE0, 6 runs (116 atoms): 223 to 407 s each on 16 vCPUs (AMD EPYC).", "melt and quench of the insulator on the channel with PET-MAD, 10 runs (274 atoms): 714 to 2,094 s each on 16 vCPUs (AMD EPYC, Intel Xeon).", "r²SCAN relaxation of the stack in our DFT code, 10 runs (274 atoms): 287 to 1,217 s each on 16 vCPUs (AMD EPYC, Intel Xeon)."]}